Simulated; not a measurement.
{"formula": "CaLaAuSi3", "space_group": "Fmmm", "property": "electric field gradients and quadrupole couplings", "method": {"name": "r²SCAN", "program": "dft", "known_error": "These runs use's own PAW data, which differ from the ground state's."}, "notes": ["The gradients are for atoms at rest. Vzz is the tensor's principal value of largest size. A coupling is the size of eQVzz/h, for the isotope's tabulated quadrupole moment Q (Stone, IAEA, INDC(NDS)-0833, 2021). A site's number counts its element's sites in the structure's order.", "Spin–orbit coupling is left out, which can move the gradients at and beside Au. In our tests it moved some heavy elements' by next to nothing, and Bi's in Bi₂Se₃ by over half."], "caution": "Some of these results are doubtful; see the notes after them.", "structure": {"cell": {"a": 8.33, "b": 8.891, "c": 14.271}, "sites": [["Ca", "8h", 0, 0.248, 0], ["La", "8f", 0.25, 0.25, 0.25], ["Au", "8i", 0, 0, 0.3372], ["Si", "8i", 0, 0, 0.1645], ["Si", "16n", 0.245, 0, 0.082]], "relaxed_in": "r²SCAN", "starting_structure": "a calculated one from the Open Quantum Materials Database"}, "values": {"sites": {"Ca": {"Vzz_1e21_V_per_m2": -1.07, "asymmetry": 0.6, "isotope": "43Ca", "quadrupole_coupling_size_MHz": 1.05, "highest_NQR_line_MHz": 0.217}, "La": {"Vzz_1e21_V_per_m2": 3.06, "asymmetry": 0.7, "isotope": "139La", "quadrupole_coupling_size_MHz": 15.2, "highest_NQR_line_MHz": 3.09}, "Au": {"Vzz_1e21_V_per_m2": 18.0, "asymmetry": 0.32, "Vzz_axis": "along b", "isotope": "197Au", "quadrupole_coupling_size_MHz": 239, "highest_NQR_line_MHz": 121}, "Si1": {"Vzz_1e21_V_per_m2": -1.55, "asymmetry": 0.72}, "Si2": {"Vzz_1e21_V_per_m2": 1.53, "asymmetry": 0.32}}}, "ground_state": {"method": "r²SCAN", "program": "dft", "energy_above_hull_meV_per_atom": 41, "magnetic_order": "none"}, "notes_on_the_results": {"notes": ["By Löwdin's projections in the DFT code, Au's d orbitals hold 9.53 electrons, and dxy + dx²−y² − (dxz + dyz)/2 − dz² is −0.08, with z along the axis of Vzz. These counts move charge from anions to cations, so they compare only between sites with like neighbours, and to about 0.03 electron. A positive imbalance makes Vzz more positive, but uneven p orbitals, which aren't counted, often outweigh it.", "The gradient at Au is less sure than the known error says. Those of linear gold(I) were 11 to 38% too small, and those of square-planar gold(III) up to 1.9 mm/s off, most of all where the measured one is near zero.", "At Ca, La, Si1 and Si2, a coarser mesh of k-points may change the gradient by up to a quarter, or by 0.04 × 10²¹ V/m² where it is small.", "The remaining notes are on the crystal's structure and ground state.", "The crystal lies 41 meV per atom above another structure of this formula, one from OQMD in space group Fmmm too but with its atoms arranged differently."]}, "run_times": {"this_property": ["r²SCAN single point with electric field gradients (12 atoms, 768 k-points): 98 s on 4 vCPUs (Intel Xeon).", "r²SCAN single point with electric field gradients on a coarser k-mesh as a check (12 atoms, 360 k-points): 62 s on 4 vCPUs (Intel Xeon).", "r²SCAN single point (12 atoms, 360 k-points): 12 s on 16 vCPUs (Intel Xeon).", "Together these used 14 vCPU-minutes."]}}